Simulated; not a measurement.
{"formula": "LaZn2", "space_group": "Imma", "property": "shifts of the vibrations at Γ with pressure", "method": {"name": "harmonic modes at Γ, from force constants by perturbation theory in r²SCAN, in cells with 2% less and more volume, with the shape and atoms relaxed", "program": "The DFT code, with our own scripts for the modes and their slopes", "known_error": "In our only test on a metal, Sb, the slope was nearly twice the measured one, while in 14 insulators without moments, half of 62 measured slopes, all under 10 cm⁻¹ per GPa, were met within 0.4."}, "notes": ["A Grüneisen parameter is −d ln ν/d ln V, and a slope is that times the frequency over the bulk modulus, both at zero pressure and 0 K.", "In our tests, two codes' Grüneisen parameters differed by up to 0.15 for lines above 170 cm⁻¹, and mostly by up to 0.4 for those from 90 to 150, and none under 90 was compared. For a line near 90 cm⁻¹ that pressure softens fast, they were −5.9 and −4.4.", "In our tests on 20 non-magnetic metals in r²SCAN, 1.5 times the k-points along each axis changed the highest line's Grüneisen parameter by 3% or less in 18, and by 10 and 14% in the other two.", "The k-points can move a metal's low modes far: in our tests a denser mesh raised one by half in one metal, and made a large imaginary one real in another."], "caution": "Some of these results are doubtful; see the notes after them.", "values": {"highest_mode_slope_cm-1_per_GPa": 7.6, "highest_mode_gruneisen_parameter": 2.2, "least_gruneisen_parameter_of_modes_from_50_cm-1": 0.7, "modes": [{"frequency_cm-1": 65, "symmetry": "Ag", "allowed_in": "Raman", "gruneisen_parameter": 1.5, "slope_cm-1_per_GPa": 2.0, "kinetic_energy_and_motion": "La 68%, Zn 32%"}, {"frequency_cm-1": 71, "symmetry": "B3g", "allowed_in": "Raman", "gruneisen_parameter": 1.5, "slope_cm-1_per_GPa": 2.3, "kinetic_energy_and_motion": "La 74%, Zn 26%"}, {"frequency_cm-1": 92, "symmetry": "B1u", "allowed_in": "infrared", "gruneisen_parameter": 6.1, "slope_cm-1_per_GPa": 11.7, "kinetic_energy_and_motion": "Zn 91%"}, {"frequency_cm-1": 94, "symmetry": "B2g", "allowed_in": "Raman", "gruneisen_parameter": 2.3, "slope_cm-1_per_GPa": 4.6, "kinetic_energy_and_motion": "La 92%"}, {"frequency_cm-1": 108, "symmetry": "B1g", "allowed_in": "Raman", "gruneisen_parameter": 0.7, "slope_cm-1_per_GPa": 1.6, "kinetic_energy_and_motion": "Zn 100%"}, {"frequency_cm-1": 112, "symmetry": "B3g", "allowed_in": "Raman", "gruneisen_parameter": 1.2, "slope_cm-1_per_GPa": 2.9, "kinetic_energy_and_motion": "Zn 99%"}, {"frequency_cm-1": 116, "symmetry": "B2u", "allowed_in": "infrared", "gruneisen_parameter": 1.2, "slope_cm-1_per_GPa": 3.0, "kinetic_energy_and_motion": "Zn 60%, La 40%"}, {"frequency_cm-1": 125, "symmetry": "B3u", "allowed_in": "infrared", "gruneisen_parameter": 1.3, "slope_cm-1_per_GPa": 3.4, "kinetic_energy_and_motion": "Zn 52%, La 48%"}, {"frequency_cm-1": 136, "symmetry": "B1u", "allowed_in": "infrared", "gruneisen_parameter": 1.8, "slope_cm-1_per_GPa": 5.1, "kinetic_energy_and_motion": "Zn 60%, La 40%"}, {"frequency_cm-1": 137, "symmetry": "Ag", "allowed_in": "Raman", "gruneisen_parameter": 2.4, "slope_cm-1_per_GPa": 6.9, "kinetic_energy_and_motion": "Zn 69%, La 31%"}, {"frequency_cm-1": 139, "symmetry": "B2u", "allowed_in": "infrared", "gruneisen_parameter": 1.2, "slope_cm-1_per_GPa": 3.4, "kinetic_energy_and_motion": "Zn 91%"}, {"frequency_cm-1": 157, "symmetry": "B3g", "allowed_in": "Raman", "gruneisen_parameter": 1.8, "slope_cm-1_per_GPa": 5.9, "kinetic_energy_and_motion": "Zn 74%, La 26%"}, {"frequency_cm-1": 165, "symmetry": "Au", "allowed_in": "neither Raman nor infrared", "gruneisen_parameter": 1.2, "slope_cm-1_per_GPa": 4.2, "kinetic_energy_and_motion": "Zn 100%"}, {"frequency_cm-1": 168, "symmetry": "B2g", "allowed_in": "Raman", "gruneisen_parameter": 1.3, "slope_cm-1_per_GPa": 4.7, "kinetic_energy_and_motion": "Zn 92%"}, {"frequency_cm-1": 169, "symmetry": "Ag", "allowed_in": "Raman", "gruneisen_parameter": 2.2, "slope_cm-1_per_GPa": 7.6, "kinetic_energy_and_motion": "Zn 99%"}], "bulk_modulus_GPa": 48, "percent_change_of_axes_for_1_percent_of_volume": {"a": 0.17, "b": 0.08, "c": 0.76}}, "structure": {"cell": {"a": 4.67, "b": 7.611, "c": 7.466}, "sites": [["La", "4e", 0, 0.25, 0.0425], ["Zn", "8h", 0, 0.0632, 0.6636]], "relaxed_in": "r²SCAN", "starting_structure": "a calculated one from the Materials Project"}, "ground_state": {"method": "r²SCAN", "program": "dft", "energy_above_hull_meV_per_atom": 0, "magnetic_order": "none"}, "notes_on_the_results": {"notes": ["If it's really a metal, free electrons largely hide the infrared lines.", "A separate calculation of its harmonic spectrum, by frozen waves, found no imaginary mode at its own wavevectors.", "The remaining notes are on the crystal's structure and ground state.", "Learned potentials relaxed some other structures of this formula and put them higher, and DFT didn't calculate them, so one may still be lower."]}, "run_times": {"this_property": ["r²SCAN relaxation in a fixed cell, 8 runs (6 atoms, 768 k-points): from 10 s (2 steps) to 17 s (4 steps) on 16 vCPUs (AMD EPYC), summing to 1.7 min.", "r²SCAN DFPT Γ-point phonons with their ground state, 3 runs (6 atoms, 768 k-points): 5.0 to 5.5 min each on 16 vCPUs (AMD EPYC), summing to 15 min.", "Together these used 4.6 vCPU-hours."]}}